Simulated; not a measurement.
{"formula": "Y7Pd2S2", "space_group": "Imm2", "property": "relaxed structure and formation energy", "method": {"name": "r²SCAN", "program": "dft", "known_error": "On alloys and other crystals with few anions or none in our tests, it missed measured formation enthalpies by 0.05 eV per atom and volumes by 1.5% on average. Its competing phases and elements may have used any of our builds. Put on one zero, their energies agreed within 0.13 meV per atom in nine of ten, but about one magnetic run in fifty ended in another state."}, "notes": ["A learned potential took the relaxation's first steps, and DFT finished it. No distortion of lower symmetry was looked for, except any that an order of spins or orbitals brings, so the crystal may be unstable against one.", "The hull is built from a list of measured and predicted phases of these elements, in the same method. Most of those were relaxed by a learned potential and then loosely by DFT, which in a few left the potential's cell as it was.", "In our tests the cohesive energies of 22 transition metals missed by 0.4 eV per atom on average, and a compound carries its elements' errors in proportion.", "The states at the Fermi level are averaged over about 0.1 eV.", "A label such as Y1 counts that element's sites, in the structure's order.", "Our list of phases has no other structure of this formula, so none was compared."], "caution": "Some of these results are doubtful; see the notes after them.", "values": {"formation_energy_eV_per_atom": -1.102, "energy_above_hull_meV_per_atom": 79, "cohesive_energy_eV_per_atom": 5.01, "band_gap_eV": 0.0, "states_at_fermi_level_per_eV_per_atom": 0.75, "unenhanced_sommerfeld_coefficient_mJ_per_K2_per_mol_of_atoms": 1.77, "density_g_per_cm3": 5.49, "volume_Å3_per_atom": 24.75, "magnetic_order": "ferromagnetic", "kind_of_order_is_decided_in_this_method": false, "net_moment_μB_per_formula_unit": 0.78, "dimensions_of_bonding": 3, "is_polar": true, "nearest_neighbours_Å": {"Y–Pd": 2.83, "Y–S": 2.87}, "neighbours": {"Y1": "3 S (2 at 2.93 and 1 at 3.53 Å, the nearest two 82° apart), 8 Y (4 at 3.50 and 4 at 3.72 Å) and 2 Pd at 3.74 Å", "Y2": "3 S (1 at 2.87 and 2 at 2.96 Å), 2 Pd at 2.90 Å and 4 Y (2 at 3.48, 1 at 3.52 and 1 at 3.60 Å)", "Y3": "3 Pd (2 at 2.83 and 1 at 3.02 Å), 1 S at 3.08 Å and 8 Y at 3.48 to 3.65 Å", "Y4": "2 S at 2.89 Å, 2 Pd at 2.97 Å and 10 Y at 3.54 to 3.85 Å [1 more Pd at 3.76 Å]", "Pd": "9 Y (7 at 2.83 to 3.02 and 2 at 3.74 to 3.76 Å)", "S1": "7 Y (2 at 2.87, 4 at 2.89 and 1 at 3.53 Å)", "S2": "8 Y (2 at 2.93, 4 at 2.96 and 2 at 3.08 Å)"}, "shortest_distances_of_other_pairs_Å": {"Pd–Pd": 3.84}, "lowest_mixture_of_other_formulas": [{"formula": "Y6PdS4", "space_group": "Cmcm", "share_of_atoms": 0.5, "formation_energy_eV_per_atom": -1.841, "structure_is_by_analogy": true}, {"formula": "Y3Pd", "space_group": "Pnma", "share_of_atoms": 0.455, "formation_energy_eV_per_atom": -0.481, "structure_is_from": "the Materials Project"}, {"formula": "YPd", "space_group": "Cmcm", "share_of_atoms": 0.045, "formation_energy_eV_per_atom": -0.921, "structure_is_from": "the Materials Project"}], "energy_above_that_mixture_meV_per_atom": 79}, "structure": {"cell": {"a": 3.839, "b": 15.088, "c": 9.399}, "sites": [["Y", "2a", 0, 0, 0], ["Y", "4d", 0, 0.1168, 0.3836], ["Y", "4d", 0, 0.3155, 0.5952], ["Y", "4d", 0, 0.3723, 0.2299], ["Pd", "4d", 0, 0.2388, 0.8925], ["S", "2a", 0, 0, 0.6245], ["S", "2b", 0, 0.5, 0.7352]], "relaxed_in": "r²SCAN", "before_relaxation": {"source": "a calculated one from the Open Quantum Materials Database", "space_group": "Imm2", "cell": {"a": 3.855, "b": 15.135, "c": 9.307}, "sites": [["Y", "2a", 0, 0, 0], ["Y", "4d", 0, 0.115, 0.3972], ["Y", "4d", 0, 0.3187, 0.608], ["Y", "4d", 0, 0.3706, 0.2375], ["Pd", "4d", 0, 0.2393, 0.9059], ["S", "2a", 0, 0, 0.6469], ["S", "2b", 0, 0.5, 0.7439]]}}, "notes_on_the_results": {"notes": ["Through its 1 to 3 S, each Y shares a face with 0 to 1 Y, edges with 0 to 2 Y, and corners with 7 to 16 Y (Y–S–Y 70 to 142°). That count leaves out Pd.", "The formation energy is relative to hcp Y (ferromagnetic in r²SCAN, unlike the real metal; the moments lower that metal by about 40 meV per Y atom), fcc Pd (ferromagnetic in r²SCAN, unlike the real metal; the moments lower that metal by about 10 meV per Pd atom) and orthorhombic S₈.", "The magnetic order is undecided, since a rougher run with opposed spins, which are slight within the atomic spheres, ended near or below parallel spins and wasn't followed up. DFT often gives a metal weak moments that the real one lacks, so this one's may not be real."]}, "run_times": {"relaxation_and_ground_state": ["The learned potential PET-MAD, first guess at the structure, which DFT may not use (11 atoms): 17 s on 4 vCPUs (AMD EPYC).", "r²SCAN single point, 7 runs (11 atoms): from 17 s (135 k-points, light settings) to 69 s (160 k-points, spin-polarised, light settings) on 4 vCPUs (AMD EPYC), summing to 5.2 min.", "r²SCAN single point, 5 runs (spin-polarised): from 16 s (11 atoms, 135 k-points, light settings) to 2.4 min (22 atoms, 80 k-points, light settings) on 16 vCPUs (AMD EPYC), summing to 5.8 min.", "r²SCAN relaxation, 2 runs (11 atoms, 144 k-points, spin-polarised): 41 s (5 steps) and 59 s (6 steps) on 16 vCPUs (AMD EPYC).", "r²SCAN single point with band energies (11 atoms, 320 k-points, bands at 160 k-points, spin-polarised): 67 s on 16 vCPUs (AMD EPYC).", "Together these used 2.7 vCPU-hours."]}}